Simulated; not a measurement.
{"formula": "MnZrF6·5H2O", "space_group": "C2", "property": "electronic permittivity and Born charges", "method": {"name": "HSE06 perturbation theory, with the ions held, on the structure from r²SCAN+U+rVV10 (U = 1.7 eV on Mn), in its magnetic order", "program": "dft", "known_error": "In our tests of HSE06 on 15 magnetic insulators, beside four in which it gave no value or didn't finish, the electronic permittivity was typically 6% from the measured one, and no crystal's mean error was much over 10%, except in two compounds of Eu, whose values were 20 and 51% too high, but no tested crystal was molecular or hydrogen-bonded or was made of layers or chains."}, "notes": ["The indices and the reflectance, at normal incidence, hold well below the gap and above the vibrations, and the polarisability is by Clausius and Mossotti's relation. A single permittivity is a mean over directions, and the single index and the reflectance follow from the mean electronic permittivity. The principal indices are listed lowest first, and the birefringence is their spread.", "Tensors have x along a and y in the plane of a and b, and a Born tensor is that of the atom at its site's listed position, with a row for each direction of the field. An element's sites are numbered in the structure's order.", "The structure's stability wasn't tested in HSE06.", "The remaining notes are on the crystal's structure and ground state.", "In our tests on five chlorides and bromides, the gap in r²SCAN with a U was up to 1.5 eV too narrow. We have tested no fluoride, whose gap may be several eV too narrow.", "r²SCAN+U+rVV10 can choose the wrong magnetic order, or give one to a crystal that really has none."], "structure": {"cell": {"a": 15.563, "b": 7.482, "c": 8.67, "beta": 122.87}, "sites": [["Mn", "4c", 0.2284, 0.0005, 0.771], ["Zr", "2a", 0, 0.2499, 0], ["Zr", "2a", 0, 0.7515, 0], ["O", "4c", 0.1226, 0.488, 0.503], ["O", "4c", 0.1286, 0.7693, 0.7163], ["O", "4c", 0.128, 0.2261, 0.7118], ["O", "4c", 0.2061, 0.9988, 0.5087], ["O", "4c", 0.2449, 0.5004, 0.9465], ["H", "4c", 0.0659, 0.2133, 0.7157], ["H", "4c", 0.0675, 0.7906, 0.7211], ["H", "4c", 0.076, 0.4896, 0.3689], ["H", "4c", 0.1145, 0.3109, 0.6128], ["H", "4c", 0.1143, 0.6031, 0.5467], ["H", "4c", 0.1407, 0.9762, 0.3959], ["H", "4c", 0.1694, 0.6789, 0.812], ["H", "4c", 0.1943, 0.0018, 0.0613], ["H", "4c", 0.2064, 0.3931, 0.8783], ["H", "4c", 0.239, 0.4908, 0.515], ["F", "4c", 0.0097, 0.5014, 0.1435], ["F", "4c", 0.0203, 0.1839, 0.2437], ["F", "4c", 0.0248, 0.8187, 0.2484], ["F", "4c", 0.0897, 1.0003, 0.0683], ["F", "4c", 0.1501, 0.6866, 0.1136], ["F", "4c", 0.1503, 0.315, 0.1129]], "relaxed_in": "r²SCAN+U+rVV10 (U = 1.7 eV on Mn)", "starting_structure": "a calculated one from the Materials Project"}, "values": {"electronic_permittivity": 2.2, "refractive_index": 1.48, "principal_refractive_indices": [1.469, 1.483, 1.496], "birefringence": 0.027, "reflectance_below_the_gap": 0.038, "electronic_polarisability_Å3_per_formula_unit": 14.4, "electronic_permittivity_tensor": [[2.24, 0, -0.01], [0, 2.2, 0], [-0.01, 0, 2.16]], "born_charges_e": [{"site": "Mn", "mean": 2.32, "tensor": [[2.35, 0, 0.05], [-0.02, 2.34, -0.01], [0, -0.03, 2.27]]}, {"site": "Zr1", "mean": 4.54, "tensor": [[4.49, 0, -0.18], [0, 4.98, 0], [-0.03, 0, 4.16]]}, {"site": "Zr2", "mean": 4.54, "tensor": [[4.43, 0, -0.07], [0, 4.99, 0], [0.02, 0, 4.19]]}, {"site": "O1", "mean": -1.12, "tensor": [[-1.09, -0.07, 0.11], [-0.08, -0.98, 0.01], [0.2, -0.01, -1.28]]}, {"site": "O2", "mean": -1.18, "tensor": [[-1.26, 0.04, -0.06], [0.04, -1.31, -0.05], [0.01, -0.1, -0.97]]}, {"site": "O3", "mean": -1.25, "tensor": [[-1.32, -0.06, 0.11], [-0.05, -1.35, 0.1], [0.17, 0.12, -1.08]]}, {"site": "O4", "mean": -1.04, "tensor": [[-1.2, -0.02, 0.01], [-0.02, -0.75, -0.02], [0.02, 0, -1.17]]}, {"site": "O5", "mean": -1.13, "tensor": [[-1.17, -0.05, 0.05], [-0.04, -1.1, 0.07], [-0.08, 0.03, -1.13]]}, {"site": "H1", "mean": 0.67, "tensor": [[1.33, 0.16, -0.2], [0.08, 0.31, 0.01], [-0.31, -0.02, 0.38]]}, {"site": "H2", "mean": 0.64, "tensor": [[1.26, -0.17, -0.06], [-0.09, 0.32, 0.04], [-0.18, 0.06, 0.35]]}, {"site": "H3", "mean": 0.61, "tensor": [[0.33, 0.02, -0.03], [0.02, 0.31, 0], [0.01, 0.04, 1.18]]}, {"site": "H4", "mean": 0.67, "tensor": [[0.38, 0.26, -0.2], [0.28, 0.85, -0.39], [-0.24, -0.42, 0.76]]}, {"site": "H5", "mean": 0.55, "tensor": [[0.38, -0.14, -0.13], [-0.15, 0.64, 0.29], [-0.15, 0.31, 0.62]]}, {"site": "H6", "mean": 0.54, "tensor": [[0.43, 0.06, 0.21], [0.07, 0.54, 0.05], [0.33, 0.07, 0.66]]}, {"site": "H7", "mean": 0.6, "tensor": [[0.39, -0.18, 0.12], [-0.23, 0.82, -0.35], [0.16, -0.3, 0.59]]}, {"site": "H8", "mean": 0.62, "tensor": [[1.2, -0.05, 0.01], [-0.03, 0.37, 0.02], [0.03, 0.03, 0.29]]}, {"site": "H9", "mean": 0.58, "tensor": [[0.4, 0.14, 0.1], [0.19, 0.73, 0.3], [0.16, 0.31, 0.6]]}, {"site": "H10", "mean": 0.58, "tensor": [[1.15, -0.01, 0.06], [-0.01, 0.33, 0.02], [-0.03, 0.02, 0.27]]}, {"site": "F1", "mean": -1.2, "tensor": [[-0.65, 0, 0.12], [0, -1.69, 0.03], [0.14, 0.02, -1.25]]}, {"site": "F2", "mean": -1.19, "tensor": [[-1.33, -0.03, 0.54], [-0.03, -0.8, 0.18], [0.46, 0.19, -1.44]]}, {"site": "F3", "mean": -1.21, "tensor": [[-1.31, -0.01, 0.41], [-0.02, -0.83, -0.23], [0.33, -0.25, -1.48]]}, {"site": "F4", "mean": -1.24, "tensor": [[-1.3, 0, -0.09], [0, -1.79, 0], [-0.1, 0, -0.63]]}, {"site": "F5", "mean": -1.18, "tensor": [[-1.71, 0.41, -0.5], [0.4, -0.98, 0.24], [-0.47, 0.21, -0.86]]}, {"site": "F6", "mean": -1.18, "tensor": [[-1.72, -0.41, -0.49], [-0.4, -0.98, -0.24], [-0.46, -0.22, -0.85]]}]}, "ground_state": {"method": "r²SCAN+U+rVV10", "program": "dft", "energy_above_hull_meV_per_atom": 0, "magnetic_order": "antiferromagnetic"}, "run_times": {"this_property": ["HSE06 single point (46 atoms, 8 k-points, spin-polarised): 88 s on 16 vCPUs (Intel Xeon).", "HSE06 DFPT permittivity and Born charges with their ground state (46 atoms, 8 k-points, further k-points of its own for the field's response, spin-polarised): 16 min on 32 vCPUs (Intel Xeon).", "Together these used 8.9 vCPU-hours."]}}